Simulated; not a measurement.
{"formula": "Ca4LaAg5", "space_group": "P4/mmm", "property": "orbital make-up of the electronic states", "method": {"name": "r²SCAN, with Löwdin's projections of the states", "program": "our DFT code", "known_error": "In our tests on 61 crystals, our DFT code and VASP agreed within 0.05 eV on a centre and 1 point on a share nine times in ten, but another choice of orbitals often changes a share by 10 to 60% of itself, and typically moves a centre by 0.1 eV, or by 0.3 for an early metal's d and 0.7 for a metal's p."}, "notes": ["Our DFT code projects the states on free atoms' orbitals, made orthogonal by Löwdin's method, and our own script averages over energy, so counts and shares are approximate.", "A shell's centre is the mean energy of the middle 80% of its filled states, over all its element's atoms, and its marks are the means around their 10% and 90% points. Its count includes its share of the bonds, so a formally empty shell has one too.", "Energies are from the Fermi level, and states are counted down to −12 eV, or −17 for La 5d. A shell may have gaps between its marks, so its centre is a mean and needn't be a level. Weight in a distant band can pull a mark far out, and the centre too.", "Densities of states are of both spins, and are converged to about 5%, except beside narrow peaks and in dips. Those at the Fermi level are averaged over about 0.1 eV, so beside a steep edge they take in its tail.", "The rest of the states lies in shells that aren't named, such as most elements' outer s, or in no orbital, as between the atoms. Most metals' empty p shells aren't projected on, so their neighbours' counts and shares take in part of that weight.", "The empty d shell of Ca is projected on for the shares, and not for the counts.", "The d shells of Ca and La are wide enough to take in part of the neighbours' states, so their weight in the filled states and at the Fermi level can be too high.", "The f shell of La is empty in the free atom, so its count is mixed in from other states, and its weight in the filled states and at the Fermi level depends much on the projection."], "values": {"filled_shells": {"La 5d": {"electrons_per_atom": 2.5, "centre_eV": -1.7, "lower_mark_eV": -5.0, "upper_mark_eV": -0.2}, "La 4f": {"electrons_per_atom": 0.1, "centre_eV": -1.58, "lower_mark_eV": -5.2, "upper_mark_eV": -0.1}, "Ag 4d": {"electrons_per_atom": 9.9, "centre_eV": -5.05, "lower_mark_eV": -5.3, "upper_mark_eV": -4.7}}, "states_at_the_fermi_level_per_eV_per_atom": 0.8, "mean_states_per_eV_per_atom_in_ranges_from_the_fermi_level": {"−1.5 to 0 eV": 0.4, "−0.3 to 0 eV": 0.64, "0 to 0.3 eV": 0.8, "0 to 1.5 eV": 0.75}, "shares_at_the_fermi_level_percent": {"Ca 3d": 38, "La 5d": 20, "Ag 4d": 3, "La 4f": 2, "the rest": 37}, "states_at_the_fermi_level_per_eV_per_atom_of_its_element": {"Ca 3d": 0.77, "La 5d": 1.59, "La 4f": 0.15, "Ag 4d": 0.044}}, "structure": {"cell": {"a": 3.69, "c": 18.767}, "sites": [["Ca", "2g", 0, 0, 0.2048], ["Ca", "2g", 0, 0, 0.4021], ["La", "1a", 0, 0, 0], ["Ag", "1d", 0.5, 0.5, 0.5], ["Ag", "2h", 0.5, 0.5, 0.1054], ["Ag", "2h", 0.5, 0.5, 0.3041]], "relaxed_in": "r²SCAN", "starting_structure": "a calculated one from the Alexandria database"}, "ground_state": {"method": "r²SCAN", "program": "our DFT code", "energy_above_hull_meV_per_atom": 30, "magnetic_order": "none"}, "notes_on_the_results": {"notes": ["Within 1.5 eV of the Fermi level the density of states, per eV and atom and averaged over about 0.1 eV, is highest (0.96) at the upper end of that range. Within 1.5 eV of the Fermi level it is lowest (0.20) at −1.25 eV."]}, "run_times": {"this_property": ["Our DFT code, r²SCAN single point with density of states, 2 runs (10 atoms, 300 k-points, 1,296-point k-mesh for the density of states): 23 to 24 s each on 16 vCPUs (AMD EPYC).", "Of these, the runs added for the analysis of the shells (methods run: r²SCAN) used 6.1 vCPU-minutes.", "Of these, the runs added for the analysis of the Fermi level (methods run: r²SCAN) used 6.4 vCPU-minutes.", "A calculation may also rest on runs that weren't added for it."]}}